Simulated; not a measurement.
{"formula": "CsV3O(PO4)(P2O7)2", "space_group": "Cm", "property": "relaxed structure and formation energy", "method": {"name": "r²SCAN+U (U = 1 eV on V)", "program": "dft", "known_error": "On oxides and halides with a U in our tests, it missed measured formation enthalpies by 0.03 eV per atom and volumes by 1% on average. Its competing phases and elements may have used any of our builds. Put on one zero, their energies agreed within 0.13 meV per atom in nine of ten, but about one magnetic run in fifty ended in another state."}, "notes": ["A learned potential took the relaxation's first steps, and DFT finished it. No distortion of lower symmetry was looked for, except any that an order of spins or orbitals brings, so the crystal may be unstable against one.", "The hull is built from a list of measured and predicted phases of these elements, in the same method. Most of those were relaxed by a learned potential and then loosely by DFT, which in a few left the potential's cell as it was.", "The energies of the metals with a U, and of O₂, F₂ and Cl₂, each have a shift that is fitted to measured formation enthalpies.", "A label such as V1 counts that element's sites, in the structure's order.", "The formation energy is relative to bcc Cs, V's fitted energy, black P (measured enthalpies usually start from red P or else from white P, which lies higher) and O₂'s fitted energy.", "Our list of phases has no other structure of this formula, so none was compared.", "In our tests on six oxides and oxyhalides of Ti or V with one d electron, the gap in r²SCAN with a U was 0.1 to 0.7 eV too narrow in three, but about 0.8 too wide in the three whose measured gaps are only 0.1 to 0.2 eV.", "r²SCAN+U can choose the wrong magnetic order, or give one to a crystal that really has none.", "A U can give moments to a compound with one d electron that really has none, as it does the metal SrVO₃, and VO₂, whose ions really pair."], "caution": "Some of these results are doubtful; see the notes after them.", "values": {"formation_energy_eV_per_atom": -2.507, "energy_above_hull_meV_per_atom": 0, "band_gap_eV": 0.8, "gap_is_direct": false, "least_direct_gap_eV": 0.97, "density_g_per_cm3": 3.14, "volume_Å3_per_atom": 14.07, "magnetic_order": "ferromagnetic", "kind_of_order_is_decided_in_this_method": true, "net_moment_μB_per_formula_unit": 3.0, "dimensions_of_bonding": 3, "is_polar": true, "nearest_neighbours_Å": {"P–O": 1.51, "V–O": 1.79, "Cs–O": 3.09}, "neighbours": {"Cs": "11 O at 3.09 to 3.55 Å [4 more O at 3.98 to 4.01 Å]", "V1 and V2": "6 O at 1.79 to 1.96 Å [VO₆ octahedron, angles 85 to 94°]", "P1, P2 and P3": "4 O at 1.51 to 1.60 Å", "O1, O2, O8 and O9": "1 P at 1.51 to 1.54 Å, 1 V at 1.89 to 1.96 Å (P–O–V 133 to 150°) and 1 Cs at 3.09 to 3.32 Å", "O3": "2 V at 1.79 Å (153° apart) and 1 Cs at 3.36 Å", "O4, O6 and O11": "1 P at 1.51 to 1.52 Å and 1 V at 1.91 to 1.96 Å (P–O–V 138 to 162°)", "O5": "2 P at 1.59 and 1.60 Å (130° apart)", "O7 and O10": "1 P at 1.51 Å, 1 V at 1.93 to 1.95 Å (P–O–V 158 to 161°) and 1 Cs at 3.53 to 3.55 Å"}, "shortest_distances_of_other_pairs_Å": {"V–V": 3.47, "Cs–P": 3.86}, "lowest_mixture_of_other_formulas": [{"formula": "CsVP2O7", "space_group": "P2_1/c", "share_of_atoms": 0.393, "formation_energy_eV_per_atom": -2.602, "structure_is_from": "the Materials Project"}, {"formula": "VP2O7", "space_group": "P-1", "share_of_atoms": 0.357, "formation_energy_eV_per_atom": -2.462, "structure_is_from": "Alexandria"}, {"formula": "VO(PO4)", "space_group": "P4/n", "share_of_atoms": 0.25, "formation_energy_eV_per_atom": -2.397, "structure_is_from": "the Materials Project"}], "energy_above_that_mixture_meV_per_atom": -7}, "structure": {"cell": {"a": 9.317, "b": 14.003, "c": 6.266, "beta": 105.43}, "sites": [["Cs", "2a", -0.0017, 0, 0.0029], ["V", "2a", 0.3333, 0, 0.6806], ["V", "4b", 0.2282, 0.376, 0.346], ["P", "2a", 0.4269, 0, 0.2213], ["P", "4b", 0.0953, 0.1845, 0.524], ["P", "4b", 0.1336, 0.3544, 0.7978], ["O", "2a", 0.3216, 0, 0.3743], ["O", "2a", 0.3257, 0, 0.9823], ["O", "2a", 0.7722, 0, 0.3402], ["O", "4b", 0.0211, 0.4096, 0.2629], ["O", "4b", 0.095, 0.2449, 0.7407], ["O", "4b", 0.1721, 0.2434, 0.3825], ["O", "4b", 0.1758, 0.0939, 0.6164], ["O", "4b", 0.2209, 0.3568, 0.0379], ["O", "4b", 0.2366, 0.3883, 0.6611], ["O", "4b", 0.436, 0.337, 0.4035], ["O", "4b", 0.4842, 0.0961, 0.7484]], "relaxed_in": "r²SCAN+U (U = 1 eV on V)", "before_relaxation": {"source": "a guess, made by putting other elements into another crystal's structure, and relaxing or resizing it with learned potentials", "space_group": "Cm", "cell": {"a": 9.332, "b": 14.079, "c": 6.281, "beta": 105.85}, "sites": [["Cs", "2a", 0, 0, 0], ["V", "2a", 0.3334, 0, 0.6788], ["V", "4b", 0.2291, 0.3775, 0.3494], ["P", "2a", 0.427, 0, 0.2195], ["P", "4b", 0.093, 0.1848, 0.5251], ["P", "4b", 0.1331, 0.3539, 0.7991], ["O", "2a", 0.3232, 0, 0.3713], ["O", "2a", 0.3278, 0, 0.9814], ["O", "2a", 0.7741, 0, 0.3406], ["O", "4b", 0.024, 0.4111, 0.2633], ["O", "4b", 0.0981, 0.2449, 0.7427], ["O", "4b", 0.156, 0.2424, 0.3705], ["O", "4b", 0.1752, 0.0949, 0.6143], ["O", "4b", 0.22, 0.3569, 0.0396], ["O", "4b", 0.2337, 0.3877, 0.6608], ["O", "4b", 0.4293, 0.338, 0.4238], ["O", "4b", 0.4841, 0.0975, 0.7472]]}}, "notes_on_the_results": {"notes": ["Through its 6 O, V1 shares corners with 6 P. Through its 6 O, V2 shares corners with 1 V (V–O–V 153°) and 5 P. Through its 4 O, P1 shares corners with 4 V. Through their 4 O, P2 and P3 each share corners with 3 V and 1 P (P–O–P 130°). That count leaves out Cs.", "Occupations of the d shells' natural orbitals, out of 1 for each spin, with U = 1 eV on V: V1, majority 0.98, 0.31, 0.28, 0.24, 0.23 and minority 0.28, 0.25, 0.17, 0.16, 0.12; V2, majority 0.97, 0.33, 0.27, 0.24, 0.23 and minority 0.29, 0.26, 0.18 × 2, 0.11.", "The electrons with a U may settle in several states, and this is the lowest that a search found in this cell.", "The band gap is indirect, from a point near k = (0.6, 0, −0.01) to the zone-boundary point k = (0, 0, 0.5). Both edges of the gap belong to the majority spin. The least direct gap within one spin lies at a point near k = (0.38, 0, 0.12). Here k is in the reciprocal axes of the conventional cell."]}, "run_times": {"relaxation_and_ground_state": ["The learned potential PET-OMat, first guess at the structure, which DFT may not use (28 atoms): 14 s on 4 vCPUs (AMD EPYC).", "r²SCAN+U single point, 24 runs (spin-polarised): from 9 s (28 atoms, 30 k-points, light settings) to 1.8 min (56 atoms, 48 k-points) on 16 vCPUs, summing to 13 min.", "r²SCAN+U single point, 3 runs (28 atoms, light settings): from 20 s (12 k-points, spin-polarised) to 27 s (30 k-points) on 4 vCPUs (Intel Xeon), summing to 70 s.", "r²SCAN+U search for the lowest filling of the orbitals, 2 runs (28 atoms, 6 k-points, spin-polarised, light settings): 31 s to 3.5 min each on 4 vCPUs (Intel Xeon).", "r²SCAN+U relaxation, 3 runs (spin-polarised, 7 steps): from 40 s (28 atoms, 48 k-points) to 90 s (28 atoms, 54 k-points) on 16 vCPUs, summing to 3.2 min.", "r²SCAN+U single point with band energies, 2 runs (28 atoms, 96 k-points, spin-polarised): 60 s (bands at 120 k-points) and 74 s (bands at 35 k-points) on 16 vCPUs.", "Together these used 5.1 vCPU-hours."]}}